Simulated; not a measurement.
{"formula": "Ca2YIn", "space_group": "P4mm", "property": "a calculation that gave no result", "of": {"calculation": "magnetocrystalline anisotropy", "settings": {"functional": "r2SCAN", "self-consistent": false}}, "method": {"name": "magnetocrystalline anisotropy, for the crystal as relaxed in r²SCAN", "program": "dft"}, "caution": "The crystal's structure or ground state is in some doubt; see the notes after the results.", "structure": {"cell": {"a": 3.734, "c": 9.735}, "sites": [["Ca", "1a", 0, 0, 0], ["Ca", "1b", 0.5, 0.5, 0.3143], ["Y", "1a", 0, 0, 0.5996], ["In", "1b", 0.5, 0.5, 0.7916]], "relaxed_in": "r²SCAN", "starting_structure": "a calculated one from the Alexandria database"}, "ground_state": {"method": "r²SCAN", "program": "dft", "energy_above_hull_meV_per_atom": 105, "magnetic_order": "ferromagnetic", "kind_of_order_is_decided_in_this_method": false}, "notes_on_the_results": {"notes": ["The anisotropy is not settled, since the spins' response to spin–orbit coupling could not be solved.", "The remaining notes are on the crystal's structure and ground state.", "The magnetic order is undecided, since an order that lay near or below parallel spins in rougher runs has no final run on this structure. DFT often gives a metal weak moments that the real one lacks, so this one's may not be real."]}, "run_times": {"this_calculation": ["r²SCAN single point with force-theorem magnetic anisotropy, stopped by an error (8 atoms, 150 k-points, spin-polarised): 64 s on 16 vCPUs (Intel Xeon)."]}}